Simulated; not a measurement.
{"formula": "ZnSn0.125Ge0.875P2", "space_group": "I-42d", "property": "random alloy", "of": {"alloy": "ZnSn1-xGexP2", "x": 0.875}, "method": {"name": "r²SCAN on a special quasirandom cell of 128 atoms, at 0 K and without the entropy of mixing; the gap is HSE06's without spin–orbit coupling, self-consistent on one k-point, plus what a dense mesh adds in the end members, and with degenerate band edges averaged", "program": "The DFT code, and icet 4.0 for the arrangement", "known_error": "In our tests on 14 alloys of tetrahedral semiconductors, the gap (with spin–orbit coupling, where that was calculated) was on average 0.2 eV narrower than the measured one (mostly at low temperature); and six alloys' interaction parameters lay on average 0.03 eV from those fitted to phase diagrams, usually above."}, "notes": ["A point with no name holds a band edge of an end member, and in the alloy may lie on a valley's slope.", "In our tests two codes' mixing energies differed by up to 1.3 meV per atom, which here would be 0.05 eV in the interaction parameter.", "The cell holds only 4 Sn atoms, so it is a rough stand-in for a random alloy, above all for the bowing.", "The distances are means over each shared site's 4 nearest atoms.", "The formation energy is relative to hcp Zn, diamond Ge, grey Sn and black P (measured enthalpies usually start from red P or else from white P, which lies higher).", "Our list of phases has no other structure of this formula, so none was compared.", "Coordinates of k are in the reciprocal axes of the conventional cell."], "values": {"band_gap_eV": 1.88, "band_gap_with_spin_orbit_eV": 1.87, "gap_type": "indirect", "valence_top_at": "Γ", "conduction_bottom_at": "near k = (0.14, 0, 1)", "least_direct_gap_eV": 2.09, "gaps_to_the_conduction_edge_at_other_points_eV": {"zone-boundary point k = (0.5, 0.5, 0)": 1.99, "near k = (0, 0, 0.66)": 2.12}, "bowing_at_this_x_eV": 0.19, "end_members_gaps_in_this_structure_eV": {"ZnSnP2": 1.68, "ZnGeP2": 1.89}, "mixing_energy_meV_per_atom": 4.7, "interaction_parameter_eV_per_shared_site": 0.172, "formation_energy_eV_per_atom": -0.283, "density_g_per_cm3": 4.22, "volume_Å3_per_atom": 20.23, "volume_above_vegards_law_percent": 0.1, "mean_nearest_neighbour_distances_Å": {"Sn–P": 2.49, "Ge–P": 2.34}}, "structure": {"cell": {"a": 5.472, "c": 10.811}, "sites": [["Zn", "4a", 0, 0, 0], [{"Sn": 0.125, "Ge": 0.875}, "4b", 0, 0, 0.5], ["P", "8d", 0.2509, 0.25, 0.125]], "relaxed_in": "r²SCAN", "starting_structure": "one between the relaxed ZnSnP2 and ZnGeP2, both begun in the structure of ZnSnP2, which is a calculated one from the Materials Project"}, "ground_state": {"method": "r²SCAN", "program": "dft", "energy_above_hull_meV_per_atom": 5}, "notes_on_the_results": {"notes": ["The bowing is of the gap from Γ to near k = (0.14, 0, 1), which is 1.98 eV in ZnSnP2 and 1.89 in ZnGeP2.", "The structure is the supercell's average, in ZnSnP2's symmetry, and the atoms lie up to 0.16 Å from its sites. A learned potential took the relaxation's first steps, and DFT finished it."]}, "run_times": {"this_property": ["r²SCAN single point, 7 runs (8 atoms): from 5 s (32 k-points) to 12 s (128 k-points) on 4 vCPUs, summing to 64 s.", "r²SCAN relaxation, 2 runs (8 atoms, 75 k-points, 5 steps): 8 to 11 s each on 4 vCPUs.", "r²SCAN relaxation (128 atoms, 2×2×2 k-mesh, 4 steps): 2.6 min on 16 vCPUs (AMD EPYC).", "r²SCAN single point with band energies, 6 runs (8 atoms): from 7 s (16 k-points, bands at 4 k-points) to 11 s (75 k-points, bands at 16 k-points) on 4 vCPUs, summing to 57 s.", "r²SCAN single point with band energies (128 atoms, 1 k-point, bands at 7 k-points): 83 s on 16 vCPUs (AMD EPYC).", "r²SCAN+SOC single point with band energies, 3 runs (8 atoms): from 11 s (32 k-points, bands at 9 k-points) to 18 s (16 k-points, bands at 4 k-points) on 4 vCPUs, summing to 46 s.", "The learned potential PET-MAD, first guess at the structure, which DFT may not use (8 atoms): 17 s on 4 vCPUs (AMD EPYC).", "The learned potential PET-MAD, relaxations of the shaken end members, with the choice of their supercell (128 atoms): 63 s on 4 vCPUs (Intel Xeon).", "HSE06 single point with band energies, 4 runs (8 atoms, bands at 4 k-points): from 24 s (75 k-points) to 31 s (5×5×5 k-mesh) on 16 vCPUs (AMD EPYC), summing to 1.7 min.", "icet and the learned potential PET-MAD, search for a special quasirandom structure, and its relaxation to start DFT from (128 atoms): 43 s on 4 vCPUs (Intel Xeon).", "HSE06 single point with unfolded bands (128 atoms, 1 k-point, bands at 4 k-points): 40 min on 32 vCPUs (AMD EPYC).", "Together these used 23 vCPU-hours.", "Of these, the runs added for a random alloy's supercell (methods run: r²SCAN, a learned potential, HSE06, r²SCAN+SOC) used 23 vCPU-hours.", "A calculation may also rest on runs that weren't added for it.", "Its runs, timed or not, include those on its pure end members."]}}